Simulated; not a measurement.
{"formula": "Li3Sb", "space_group": "P6_3/mmc", "property": "lattice thermal conductivity", "of": {"temperature_K": 300}, "method": {"name": "the phonons' Boltzmann equation with three-phonon, four-phonon and isotope scattering, and wave-like tunnelling between branches, on forces from r²SCAN", "program": "The DFT code, phono3py 4.13 and FourPhonon 1.3, with our own scripts for the force constants", "known_error": "In our test of r²SCAN near 300 K on 7 crystals with such strongly damped phonons, it was typically a factor of 1.4 from the measured value, and mostly too low."}, "notes": ["The conductivity is a mean over directions, for the perfect lattice as it is at 0 K, whether or not that survives to this temperature.", "The force constants were fitted to the forces in 78 randomly displaced supercells, with Born charges found by perturbation theory with r²SCAN.", "The strongest bonds set the cubic forces' share, which says little of a loosely held atom.", "The carriers' medians are weighted by the heat that each mode carries, and that of the free path needn't be the product of the other two. These medians follow whichever modes still carry the heat, so more scattering can raise them.", "Branches are counted from the lowest at each wavevector.", "The phonons' mesh has 1,183 wavevectors, and a listed mode's share of the heat is that of all its equivalent wavevectors together. The modes nearest Γ also stand for the longer waves that the mesh misses, so their shares, and those of the lowest frequencies, depend on the mesh.", "Tunnelling between branches is in the conductivity, and is left out of the shares of the heat and of the medians.", "Wavevectors q are in the reciprocal axes of the conventional cell.", "The values leave out spin–orbit coupling.", "The remaining notes are on the crystal's structure and ground state.", "With spin–orbit coupling a gap in r²SCAN is usually too narrow, so it needn't be nearer the real one than the gap without."], "caution": "Some of these results are doubtful; see the notes after them.", "structure": {"cell": {"a": 4.679, "c": 8.329}, "sites": [["Li", "2b", 0, 0, 0.25], ["Li", "4f", "1/3", "2/3", 0.5877], ["Sb", "2c", "1/3", "2/3", 0.25]], "relaxed_in": "r²SCAN", "starting_structure": "a measured one from the Crystallography Open Database"}, "values": {"conductivity_W_per_m_K": 2.9, "conductivity_by_axis_W_per_m_K": {"a": 2.9, "b": 2.9, "c": 2.7}, "isotopically_pure_conductivity_W_per_m_K": 2.9, "conductivity_in_100_nm_grains_W_per_m_K": 2.2, "conductivity_by_axis_within_one_100_nm_grain_W_per_m_K": {"a": 2.3, "b": 2.3, "c": 2.0}, "frequency_below_which_heat_is_carried_in_100_nm_grains_cm-1": {"50%": 62, "90%": 100}, "percent_of_heat_by_the_lowest_three_branches_in_100_nm_grains": 65, "lattice_thermal_diffusivity_mm2_per_s": 1.5, "isochoric_heat_capacity_MJ_per_m3_K": 1.85, "heat_carriers": {"median_free_path_nm": 18, "median_speed_km_per_s": 2.6, "median_lifetime_ps": 7.1, "percent_of_heat_capacity_that_carries_half_the_heat": 1.3}, "frequency_below_which_heat_is_carried_cm-1": {"50%": 55, "90%": 95}, "percent_of_heat_by_frequency_cm-1": {"0 to 20": 8, "20 to 40": 28, "40 to 60": 20, "60 to 80": 25, "80 to 100": 12, "100 to 120": 2, "120 to 140": 1, "over 140": 5}, "percent_of_heat_by_branch": {"1": 25, "2": 23, "3": 23, "4": 13, "5": 9, "6": 2, "7 to 24": 6}, "modes_that_carry_the_most_heat": [{"branch": 3, "at": "q = (1/13, 0, 0)", "equivalent_wavevectors": 6, "frequency_cm-1": 32, "speed_km_per_s": 4.9, "lifetime_ps": 21, "percent_of_heat": 4.6}, {"branch": 3, "at": "q = (1/13, 0, 1/7)", "equivalent_wavevectors": 12, "frequency_cm-1": 36, "speed_km_per_s": 4.1, "lifetime_ps": 17, "percent_of_heat": 4.5}, {"branch": 2, "at": "q = (1/13, 0, 1/7)", "equivalent_wavevectors": 12, "frequency_cm-1": 29, "speed_km_per_s": 3.4, "lifetime_ps": 22, "percent_of_heat": 4.1}, {"branch": 1, "at": "q = (1/13, 0, 0)", "equivalent_wavevectors": 6, "frequency_cm-1": 15, "speed_km_per_s": 2.3, "lifetime_ps": 61, "percent_of_heat": 3.0}, {"branch": 1, "at": "q = (1/13, 0, 1/7)", "equivalent_wavevectors": 12, "frequency_cm-1": 24, "speed_km_per_s": 2.8, "lifetime_ps": 19, "percent_of_heat": 2.2}, {"branch": 2, "at": "q = (1/13, 0, 0)", "equivalent_wavevectors": 6, "frequency_cm-1": 20, "speed_km_per_s": 3.1, "lifetime_ps": 26, "percent_of_heat": 2.2}, {"branch": 3, "at": "q = (0, 0, 1/7)", "equivalent_wavevectors": 2, "frequency_cm-1": 28, "speed_km_per_s": 4.8, "lifetime_ps": 32, "percent_of_heat": 2.2}, {"branch": 3, "at": "q = (1/13, 1/13, 1/7)", "equivalent_wavevectors": 12, "frequency_cm-1": 55, "speed_km_per_s": 4.1, "lifetime_ps": 9.6, "percent_of_heat": 2.0}], "heat_capacity_weighted_anharmonic_linewidth_percent_of_frequency": 6.7, "cubic_forces_at_classical_thermal_displacements_percent_of_harmonic": 23, "four_phonon_percent_of_heat_carrying_phonons_scattering": 13, "tunnelling_percent_of_conductivity": 7}, "measured": ["Measured on Li3Sb (Fm-3m): thermal conductivity 2 W/(m K) (polycrystal, 98% dense, 300 K, less the electrons' part, laser flash with Dulong-Petit heat capacity)."], "ground_state": {"method": "r²SCAN", "program": "dft", "energy_above_hull_meV_per_atom": 0, "magnetic_order": "none"}, "notes_on_the_results": {"notes": ["The conductivity would be 15% higher without four-phonon scattering, and 1% higher in the relaxation-time approximation.", "Our own correction for the longest sound waves, which phono3py's mesh samples poorly, gives 10% of the conductivity.", "The grains' walls are taken to scatter every phonon. The conductivity in grains includes 0.20 W/(m K) of tunnelling, which was calculated again with the walls' scattering added to the modes' widths. The values by axis within one grain include tunnelling.", "Tunnelling isn't calculated again for the mean values without four-phonon scattering and with one isotope of each element, but is held at 0.20 W/(m K).", "By the fitted force constants, the lowest optical mode at Γ is 58 cm⁻¹, moving the atoms mostly perpendicular to c, with 94% of its kinetic energy on Sb; and the lowest mode of the waves that double the cell, at A, is 42 cm⁻¹, moving the atoms mostly perpendicular to c, with 89% of its kinetic energy on Sb and 11% on Li. A mode can be low because its atoms are heavy, so these shares needn't show which atom is held most loosely.", "At 300 K its phonons are strongly damped. Heat then also shifts their frequencies, which is left out, and can change the value by a third or more.", "A separate calculation of its harmonic spectrum, by frozen waves, found no imaginary mode at its own wavevectors.", "The remaining notes are on the crystal's structure and ground state.", "Without spin–orbit coupling, a narrow gap in r²SCAN of a compound of Sb, Te, Hg or Tl can be too wide as well as too narrow."]}, "run_times": {"this_property": ["Drawing of randomly displaced supercells: 1 s on 4 vCPUs (AMD EPYC).", "r²SCAN single point, 70 runs: from 8 s (24 atoms, 2×2×2 k-mesh) to 27 s (40 atoms, 2×2×2 k-mesh) on 4 vCPUs (AMD EPYC), summing to 18 min.", "r²SCAN single point, 12 runs: from 6 s (24 atoms, 30 k-points) to 11 s (40 atoms, 18 k-points) on 16 vCPUs, summing to 96 s.", "r²SCAN DFPT permittivity and Born charges with their ground state (8 atoms, 144 k-points, further k-points of its own for the field's response): 12 s on 16 vCPUs (AMD EPYC).", "phono3py and FourPhonon, phonon Boltzmann transport with three-phonon scattering and randomly sampled four-phonon processes, after a fit of force constants to given forces (8 atoms, 1,183 three-phonon q-points): 97 s on 16 vCPUs (Intel Xeon).", "Together these used 2.1 vCPU-hours."]}}